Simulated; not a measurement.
{"formula": "Ba2PdIrO6", "space_group": "I4/m", "property": "refractive index and optical absorption", "method": {"name": "r²SCAN by independent particles, moved to HSE06's gap, without excitons, local fields, phonons or spin–orbit coupling", "program": "dft", "known_error": "We have no test on magnets, and in our tests on 54 other crystals with direct gaps over 1.2 eV, it missed the refractive index measured below the gap by 3% on average."}, "notes": ["Spin–orbit coupling, which is left out, may change the gap and this spectrum.", "The onsets share the error of HSE06's gap. In our one test on a magnet of a 4d or 5d metal HSE06's gap was about 2 eV wider than the measured one, and in 44 magnetic insulators of 3d metals it missed by 0.7 eV on average.", "The remaining notes are on the crystal's structure and ground state.", "The magnetic orders were compared without spin–orbit coupling, which is strong on Ir, and can change which is lowest.", "r²SCAN can choose the wrong magnetic order, or give one to a crystal that really has none."], "caution": "Some of these results are doubtful; see the notes after them.", "structure": {"cell": {"a": 5.454, "c": 9.514}, "sites": [["Ba", "4d", 0, 0.5, 0.25], ["Pd", "2a", 0, 0, 0], ["Ir", "2b", 0, 0, 0.5], ["O", "4e", 0, 0, 0.2956], ["O", "8h", 0.1957, 0.3161, 0]], "relaxed_in": "r²SCAN", "starting_structure": "a calculated one from the Alexandria database"}, "values": {"refractive_index_at_long_wavelengths": 3.21, "electronic_permittivity": 10.3, "refractive_index_at_589_nm": 4.26, "refractive_index_at_589_nm_by_polarisation": {"across c": 4.88, "along c": 2.72}, "birefringence_at_long_wavelengths": 0.986, "birefringence_at_589_nm": 2.536, "abbe_number": null, "onset_of_direct_absorption_at_1_per_μm_eV": 1.54, "onset_above_band_gap_eV": 0.36, "onset_of_direct_absorption_at_10_per_μm_eV": 1.65, "direct_absorption_at_589_nm_per_μm": 46, "efficiency_of_an_ideal_solar_cell_0.5_μm_thick_by_direct_absorption_percent": 24.8}, "ground_state": {"method": "r²SCAN", "program": "dft", "energy_above_hull_meV_per_atom": 52, "magnetic_order": "antiferromagnetic"}, "notes_on_the_results": {"notes": ["Every transition is moved up by 0.95 eV, which makes the least direct gap 1.18 eV, as in HSE06. That is also its band gap.", "The transition across r²SCAN's least direct gap is forbidden or nearly so: its Kane energy 2|p|²/m is under 0.01 eV. No transition at that point up to 3.0 eV higher has a mean Kane energy of 1 eV.", "Direct absorption that is under 1 per μm, but can still matter in a thick piece, begins at the least direct gap of 1.18 eV.", "The polarisations' onsets lie close together: their spread, from where one reaches 1 per μm to where all do, is 0.05 eV.", "Up to 8 eV, the mean ε₂, smoothed by 0.1 eV, has peaks of 17 at 2.2 eV, 7.0 at 3.5 eV, 4.8 at 5.3 eV and 3.6 at 6.5 eV.", "Light of 589 nm lies above the direct gap, so the index there is the real part of a complex one, which we haven't tested and which can change fast with the wavelength. The mean index doesn't rise from 656 nm to 486, where it is 3.90 and 1.98, so it has no Abbe number.", "Sunlight (AM1.5G) offers 41.2 mA/cm² above the band gap of 1.18 eV, of which a film 500 nm thick on a mirror, with no reflection at its front, absorbs 30.8. With only the radiative loss of a perfect absorber with that gap, a film's efficiency would be 24.8%. That is as uncertain as the absorption near the edge.", "The shift exceeds the gap that it corrects, so the strength of the absorption near the edge is uncertain. Where that absorption is strong, the index is uncertain too, even at long wavelengths. In a magnet one shift for all transitions is crude, and those within an ion's own shell, which colour many such crystals, are missing. If p, d or f levels of Ir form a band edge, spin–orbit coupling mixes them, which can brighten a weak or forbidden transition, though not one that parity forbids.", "The order of its spins splits polarisations that the given structure makes alike, so the spread of the onsets is unsure, and the birefringence may owe something to that order.", "HSE06 can hold up moments and open a false gap in a compound of a 4d or 5d metal that is really a metal, as many ruthenates and molybdates are.", "The remaining notes are on the crystal's structure and ground state.", "Without a U, the gap in r²SCAN of a compound with moments on an open d shell can be several times too narrow."]}, "run_times": {"this_property": ["HSE06 single point with band energies (20 atoms, 30 k-points, bands at 6 k-points, spin-polarised): 63 s on 16 vCPUs (AMD EPYC).", "r²SCAN single point with independent-particle optics (20 atoms, 432 k-points, 216-point k-mesh for the optics, 192 bands, k·p interpolation between the k-points, spin-polarised): 2.2 min on 16 vCPUs (AMD EPYC).", "r²SCAN single point with independent-particle optics (20 atoms, 432 k-points, 1 k-point for the optics, 64 empty bands, spin-polarised): 2.2 min on 16 vCPUs (AMD EPYC).", "Together these used 86 vCPU-minutes."]}}